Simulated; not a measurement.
{"material": "amorphous Mg₀.₉Ge₀.₁O₁.₁ on InGaAs₂", "family": "amorphous insulators on silicon, germanium and other cubic channels", "design": {"channel": "InGaAs2", "host": "Mg", "guest": "Ge", "share": 0.1, "nitrogen": 0}, "what": "one periodic stack of amorphous Mg₀.₉Ge₀.₁O₁.₁ and InGaAs₂(001), with two interfaces", "formula": "Ga24In24Mg76As40Ge8O104", "method": "A stack is periodic, with two abrupt interfaces on InGaAs₂(001), and has no native oxide, interlayer, hydrogen or fixed charge. Both of the channel's faces end in Ga and In. The insulator has just enough extra anions to take the electrons of the faces' cut bonds. The channel is an unstrained, ordered cell of eight atoms, and not a random alloy. The insulator was melted and quenched between the faces by the learned potential PET-MAD, with every mass set to 25 u, under restraints that keep the channel whole, its back bonds free of anions, the anions apart and the film unpolarised. Then r²SCAN relaxed it for up to about eight steps at one k-point, with the channel's inner planes held, and lined up the two sides by the potentials at their atoms. The insulator's edges are medians over 6 cells of the glass alone, which PET-MAD quenched and r²SCAN relaxed. They are from PBE0 with 1/ε∞ of exact exchange, in one snapshot of PET-MAD's zero-point and 300 K vibrations. The channel's edges are HSE06's at r²SCAN's lattice, with the valence edge raised as spin–orbit coupling raises r²SCAN's. The code is our DFT code, but for the channel's lattice and spin–orbit shift and the glass's ε∞, which are VASP's.", "check_against_measurements": {"summary": "This method failed its check, against internal photoemission from one group on 12 channels and photoemission from seven groups on silicon. Between channels, a change in the insulator's conduction edge over the channel's valence edge was 0.68 eV off (root mean square), where 0.5 was allowed and predicting no change gives 0.70. A change of insulator was 0.69 eV off for electrons, against 0.64, and 0.87 for holes, against 0.92. Without silica, both were about twice as far off as predicting no change. Against internal photoemission, the conduction edges of insulators other than silica lay 0.5 eV too low on silicon, on average, and 0.5 eV too high on germanium. Barriers for holes were 0.7 eV too high on average, and Al₂O₃'s and HfO₂'s on silicon 0.9 to 2.3 eV too high. Nine of the alloy channels weren't compared, SiGe among them. The channel's gap, which the barrier for electrons subtracts, is unchecked, as are the density, the permittivity and the bonds.", "properties": {}}, "caveats": ["The potential feels no long-range field, and it sets where the ions near the interface end up, and so the interface's dipole. Melting eight pairs again in r²SCAN moved their mean barriers by up to 0.7 eV, and the standard errors leave that out.", "A stack has a gap if r²SCAN gives it over 0.3 eV at its one k-point. The others are averaged in, and the mean is unsound if they are the majority.", "By our own rule, a cell is partly crystallised if its cations' strongest Bragg peak is over half a perfect crystal's. Glassy ones have 0.15 to 0.4 of it, and some lie between.", "The hybrid's gaps of these glasses can miss those of real films by about 2 eV either way. Silica's is 9.9 eV against a measured 8.9 (Afanas'ev and Stesmans, 2000)."], "this_stack": {"electron_barrier_ev": 1.965, "hole_barrier_ev": 3.257, "r2scan_gap_at_one_k_point_ev": 1.352}, "mean_of_all_stacks": {"electron_barrier_ev": 2.107, "hole_barrier_ev": 3.115, "percent_with_a_gap": 90.0}, "partly_crystallised": false, "strongest_bragg_peak_of_the_cations": 0.141, "mean_atom_of_the_channel_faces": {"bonds_to_insulator_anions": 2.062, "bonds_to_insulator_cations": 0.562, "bonds_along_the_face": 0.0, "share_with_under_four_bonds": 0.0}, "largest_force_left_ev_angstrom": 0.785, "quench_ps": 13.8, "structure_from_learned_potential": {"lattice_angstrom": [[11.782, 0.0, 0.0], [0.0, 11.782, 0.0], [0.0, 0.0, 33.745]], "sites_fractional": [["Ga", 0.99, 0.0073, 0.4331], ["In", 0.2808, 0.276, 0.4259], ["Ga", 0.9903, 0.4749, 0.4406], ["In", 0.2762, 0.7853, 0.4443], ["Ga", 0.5077, 0.9741, 0.443], ["In", 0.7649, 0.2752, 0.4348], ["Ga", 0.4853, 0.5182, 0.4326], ["In", 0.7904, 0.7617, 0.4471], ["As", 0.1123, 0.3753, 0.3918], ["As", 0.4004, 0.1155, 0.3951], ["As", 0.1207, 0.8805, 0.3959], ["As", 0.3747, 0.6451, 0.3917], ["As", 0.6163, 0.3869, 0.3936], ["As", 0.8851, 0.1379, 0.3901], ["As", 0.63, 0.8647, 0.3956], ["As", 0.8932, 0.6233, 0.3978], ["Ga", 0.0022, 0.2517, 0.3468], ["In", 0.2536, 0.0034, 0.3502], ["Ga", 0.0065, 0.7526, 0.3512], ["In", 0.251, 0.5069, 0.3492], ["Ga", 0.5056, 0.2499, 0.3503], ["In", 0.7476, 0.9993, 0.3501], ["Ga", 0.5053, 0.7574, 0.3498], ["In", 0.7553, 0.5066, 0.35], ["As", 0.1151, 0.125, 0.3055], ["As", 0.385, 0.375, 0.3055], ["As", 0.1151, 0.625, 0.3055], ["As", 0.385, 0.875, 0.3055], ["As", 0.6151, 0.125, 0.3055], ["As", 0.885, 0.375, 0.3055], ["As", 0.6151, 0.625, 0.3055], ["As", 0.885, 0.875, 0.3055], ["Ga", 0.0, 0.0, 0.2618], ["In", 0.25, 0.25, 0.2618], ["Ga", 0.0, 0.5, 0.2618], ["In", 0.25, 0.75, 0.2618], ["Ga", 0.5, 0.0, 0.2618], ["In", 0.75, 0.25, 0.2618], ["Ga", 0.5, 0.5, 0.2618], ["In", 0.75, 0.75, 0.2618], ["As", 0.1151, 0.375, 0.2182], ["As", 0.385, 0.125, 0.2182], ["As", 0.1151, 0.875, 0.2182], ["As", 0.385, 0.625, 0.2182], ["As", 0.6151, 0.375, 0.2182], ["As", 0.885, 0.125, 0.2182], ["As", 0.6151, 0.875, 0.2182], ["As", 0.885, 0.625, 0.2182], ["Ga", 0.0, 0.25, 0.1746], ["In", 0.25, 0.0, 0.1746], ["Ga", 0.0, 0.75, 0.1746], ["In", 0.25, 0.5, 0.1746], ["Ga", 0.5, 0.25, 0.1746], ["In", 0.75, 0.0, 0.1746], ["Ga", 0.5, 0.75, 0.1746], ["In", 0.75, 0.5, 0.1746], ["As", 0.1151, 0.125, 0.1309], ["As", 0.385, 0.375, 0.1309], ["As", 0.1151, 0.625, 0.1309], ["As", 0.385, 0.875, 0.1309], ["As", 0.6151, 0.125, 0.1309], ["As", 0.885, 0.375, 0.1309], ["As", 0.6151, 0.625, 0.1309], ["As", 0.885, 0.875, 0.1309], ["Ga", 0.0074, 0.993, 0.0903], ["In", 0.2605, 0.2429, 0.0844], ["Ga", 0.0079, 0.4925, 0.0893], ["In", 0.2571, 0.7471, 0.086], ["Ga", 0.5002, 0.9975, 0.0847], ["In", 0.7565, 0.2434, 0.0887], ["Ga", 0.4958, 0.5029, 0.0892], ["In", 0.7535, 0.749, 0.0859], ["As", 0.1302, 0.385, 0.0432], ["As", 0.3877, 0.1154, 0.0363], ["As", 0.1215, 0.8783, 0.0457], ["As", 0.3915, 0.6196, 0.0401], ["As", 0.6224, 0.3822, 0.0504], ["As", 0.8961, 0.1175, 0.0487], ["As", 0.6289, 0.8827, 0.0404], ["As", 0.892, 0.6104, 0.0472], ["Ga", 0.0173, 0.2423, 0.0094], ["In", 0.2117, 0.0159, 0.9913], ["Ga", 0.0113, 0.7354, 0.0081], ["In", 0.2337, 0.5256, 0.9924], ["Ga", 0.5356, 0.2496, 0.0067], ["In", 0.7705, 0.0167, 0.9954], ["Ga", 0.5369, 0.727, 0.0025], ["In", 0.7434, 0.5055, 0.0035], ["O", 0.8052, 0.9431, 0.8523], ["O", 0.045, 0.8421, 0.5524], ["O", 0.6427, 0.4782, 0.7886], ["O", 0.1647, 0.6375, 0.6533], ["O", 0.918, 0.1016, 0.7681], ["Mg", 0.0273, 0.2404, 0.5898], ["Mg", 0.6407, 0.4274, 0.6606], ["Mg", 0.6895, 0.3422, 0.7569], ["O", 0.6608, 0.6504, 0.9807], ["O", 0.8871, 0.6981, 0.8279], ["Mg", 0.4737, 0.729, 0.7809], ["O", 0.619, 0.7684, 0.8094], ["Mg", 0.733, 0.7775, 0.8508], ["Mg", 0.6417, 0.8689, 0.5952], ["Ge", 0.7974, 0.9231, 0.6683], ["Mg", 0.7941, 0.0929, 0.5778], ["Mg", 0.4852, 0.0204, 0.6601], ["O", 0.6983, 0.7167, 0.5796], ["Mg", 0.3288, 0.9409, 0.7354], ["Mg", 0.4054, 0.614, 0.9195], ["Mg", 0.7061, 0.2037, 0.6868], ["O", 0.1111, 0.1316, 0.8906], ["Ge", 0.2796, 0.6038, 0.7901], ["Mg", 0.7616, 0.7561, 0.951], ["O", 0.0551, 0.2751, 0.5336], ["Mg", 0.9226, 0.3522, 0.671], ["Mg", 0.2142, 0.876, 0.5438], ["O", 0.2997, 0.9363, 0.8688], ["Mg", 0.6545, 0.2262, 0.5245], ["Mg", 0.0292, 0.0749, 0.6542], ["Mg", 0.7651, 0.0158, 0.9016], ["O", 0.3392, 0.2131, 0.9002], ["Mg", 0.054, 0.9984, 0.7792], ["O", 0.4195, 0.8662, 0.4685], ["O", 0.2969, 0.4611, 0.6101], ["O", 0.3037, 0.4811, 0.9379], ["Ge", 0.0296, 0.6186, 0.6724], ["O", 0.3973, 0.3966, 0.4486], ["Mg", 0.7933, 0.5531, 0.8039], ["O", 0.5497, 0.1824, 0.6611], ["O", 0.9354, 0.958, 0.6886], ["O", 0.5411, 0.8702, 0.6402], ["Mg", 0.4139, 0.3875, 0.5799], ["O", 0.3488, 0.023, 0.6248], ["Mg", 0.7627, 0.3751, 0.5928], ["O", 0.1489, 0.9182, 0.9442], ["Ge", 0.2153, 0.2234, 0.8718], ["Ge", 0.9603, 0.2266, 0.7417], ["O", 0.0831, 0.9072, 0.6325], ["O", 0.8429, 0.3121, 0.7305], ["O", 0.8539, 0.5041, 0.5708], ["O", 0.7688, 0.6829, 0.9], ["Mg", 0.4869, 0.5121, 0.5186], ["Mg", 0.1444, 0.9637, 0.885], ["O", 0.3688, 0.268, 0.7571], ["O", 0.7515, 0.8001, 0.6929], ["O", 0.3849, 0.563, 0.7534], ["Mg", 0.1848, 0.5131, 0.8955], ["Mg", 0.1086, 0.7372, 0.6013], ["Mg", 0.9565, 0.8613, 0.8369], ["Mg", 0.303, 0.417, 0.7418], ["O", 0.3931, 0.8769, 0.7915], ["Mg", 0.7899, 0.0626, 0.809], ["O", 0.8916, 0.2936, 0.8934], ["Mg", 0.9329, 0.425, 0.9293], ["O", 0.7333, 0.4534, 0.8615], ["O", 0.8902, 0.6926, 0.5036], ["Ge", 0.2877, 0.1228, 0.5937], ["O", 0.4585, 0.6221, 0.5606], ["O", 0.2108, 0.4689, 0.7908], ["O", 0.0305, 0.3753, 0.6242], ["O", 0.1621, 0.3619, 0.8653], ["Mg", 0.6948, 0.7759, 0.7575], ["Mg", 0.979, 0.9073, 0.9414], ["O", 0.2604, 0.4199, 0.6885], ["O", 0.0549, 0.5172, 0.4885], ["Mg", 0.684, 0.539, 0.9102], ["O", 0.9169, 0.4215, 0.8168], ["O", 0.6987, 0.585, 0.6517], ["O", 0.2695, 0.7906, 0.5913], ["Mg", 0.5649, 0.4689, 0.8411], ["O", 0.8274, 0.9547, 0.5404], ["Mg", 0.5427, 0.9221, 0.8191], ["O", 0.7588, 0.2285, 0.8247], ["O", 0.7044, 0.9569, 0.7723], ["Mg", 0.0107, 0.513, 0.5938], ["O", 0.8021, 0.643, 0.7545], ["Ge", 0.5314, 0.8769, 0.9243], ["O", 0.7686, 0.3202, 0.6485], ["Mg", 0.8058, 0.629, 0.6086], ["O", 0.3235, 0.4465, 0.5301], ["O", 0.1275, 0.6671, 0.979], ["Mg", 0.7786, 0.7818, 0.5346], ["Mg", 0.3166, 0.5547, 0.6584], ["O", 0.0062, 0.2041, 0.6922], ["Mg", 0.8481, 0.971, 0.7402], ["O", 0.882, 0.0435, 0.9423], ["O", 0.176, 0.1934, 0.6181], ["Mg", 0.0678, 0.6815, 0.515], ["O", 0.0484, 0.0483, 0.4822], ["Mg", 0.9668, 0.9224, 0.5089], ["O", 0.5631, 0.7022, 0.7317], ["Mg", 0.4327, 0.3624, 0.9098], ["O", 0.6682, 0.164, 0.9861], ["O", 0.6823, 0.1601, 0.9044], ["Mg", 0.7374, 0.9962, 0.4891], ["O", 0.025, 0.5438, 0.9069], ["Mg", 0.6074, 0.0378, 0.7365], ["Mg", 0.6153, 0.2056, 0.8547], ["O", 0.8732, 0.3938, 0.4703], ["O", 0.9331, 0.5143, 0.6865], ["O", 0.4709, 0.7629, 0.9525], ["Mg", 0.2864, 0.5775, 0.5675], ["Mg", 0.3989, 0.0608, 0.8806], ["O", 0.2444, 0.256, 0.4861], ["Mg", 0.1954, 0.3583, 0.6409], ["Mg", 0.3534, 0.7813, 0.858], ["O", 0.2685, 0.1643, 0.8261], ["Mg", 0.5599, 0.1412, 0.941], ["Mg", 0.0761, 0.8563, 0.6902], ["Mg", 0.5504, 0.5366, 0.7429], ["Mg", 0.2252, 0.1894, 0.7674], ["O", 0.5309, 0.6048, 0.475], ["O", 0.5018, 0.2891, 0.9564], ["O", 0.579, 0.4054, 0.6052], ["Mg", 0.7692, 0.2641, 0.9423], ["O", 0.2661, 0.6772, 0.8957], ["O", 0.9009, 0.8076, 0.9775], ["O", 0.1978, 0.772, 0.4972], ["O", 0.57, 0.0516, 0.4858], ["O", 0.6783, 0.9015, 0.9376], ["Mg", 0.425, 0.2229, 0.8108], ["O", 0.5789, 0.4, 0.7119], ["O", 0.7689, 0.4401, 0.9477], ["O", 0.4552, 0.6471, 0.6428], ["Mg", 0.9996, 0.1714, 0.9303], ["O", 0.3964, 0.2189, 0.5798], ["O", 0.5135, 0.8643, 0.555], ["Mg", 0.4337, 0.7695, 0.597], ["Mg", 0.2596, 0.9758, 0.814], ["Mg", 0.5526, 0.2225, 0.6064], ["O", 0.513, 0.0842, 0.8358], ["O", 0.237, 0.875, 0.6948], ["O", 0.0954, 0.9503, 0.8306], ["O", 0.9332, 0.2921, 0.9668], ["O", 0.1187, 0.6, 0.563], ["Mg", 0.9006, 0.2588, 0.5108], ["O", 0.5377, 0.3473, 0.5245], ["O", 0.2391, 0.0503, 0.55], ["Mg", 0.9599, 0.9343, 0.5923], ["Mg", 0.1492, 0.7489, 0.9272], ["Mg", 0.5695, 0.5862, 0.6044], ["Mg", 0.149, 0.146, 0.5114], ["O", 0.3893, 0.6431, 0.8253], ["Mg", 0.5126, 0.0182, 0.5392], ["Mg", 0.1643, 0.3992, 0.5136], ["O", 0.9449, 0.8768, 0.7739], ["O", 0.7934, 0.9268, 0.6169], ["O", 0.874, 0.9211, 0.4578], ["Mg", 0.0813, 0.3885, 0.8124], ["O", 0.4986, 0.3214, 0.8501], ["O", 0.4579, 0.0255, 0.7164], ["O", 0.4685, 0.0095, 0.9318], ["Mg", 0.8854, 0.5262, 0.5135], ["Mg", 0.3917, 0.3186, 0.5003], ["O", 0.9615, 0.6622, 0.6256], ["O", 0.0024, 0.7184, 0.7098], ["O", 0.9482, 0.0999, 0.6034], ["O", 0.2058, 0.0298, 0.7612], ["O", 0.5186, 0.8367, 0.8752], ["Mg", 0.803, 0.6295, 0.6976], ["Ge", 0.8299, 0.3429, 0.849], ["Mg", 0.9434, 0.7174, 0.7666], ["O", 0.0778, 0.2698, 0.7703], ["O", 0.772, 0.1719, 0.4844], ["Mg", 0.2519, 0.8937, 0.6391], ["Mg", 0.9328, 0.663, 0.8835], ["O", 0.0142, 0.8121, 0.8946], ["O", 0.7304, 0.036, 0.6932], ["O", 0.7998, 0.2556, 0.5569], ["O", 0.6301, 0.1965, 0.7425], ["Mg", 0.524, 0.7642, 0.5048], ["O", 0.6224, 0.1103, 0.5695], ["Mg", 0.5642, 0.7366, 0.6752], ["O", 0.5226, 0.5167, 0.8981], ["O", 0.6795, 0.8214, 0.4904], ["O", 0.1067, 0.1497, 0.9784], ["Mg", 0.488, 0.2406, 0.7148]]}, "structure_after_r2scan": {"lattice_angstrom": [[11.782, 0.0, 0.0], [0.0, 11.782, 0.0], [0.0, 0.0, 33.745]], "sites_fractional": [["Ga", 0.9813, 0.9992, 0.4324], ["In", 0.2723, 0.2707, 0.4245], ["Ga", 0.9818, 0.4693, 0.4401], ["In", 0.2679, 0.7787, 0.4441], ["Ga", 0.4988, 0.9692, 0.4423], ["In", 0.7588, 0.2693, 0.4335], ["Ga", 0.4775, 0.511, 0.432], ["In", 0.7802, 0.7547, 0.4462], ["As", 0.1061, 0.373, 0.3911], ["As", 0.3965, 0.1129, 0.3945], ["As", 0.1147, 0.8753, 0.3954], ["As", 0.371, 0.6423, 0.3914], ["As", 0.6106, 0.3826, 0.3934], ["As", 0.8829, 0.135, 0.3897], ["As", 0.6244, 0.8614, 0.3953], ["As", 0.8898, 0.62, 0.3974], ["Ga", 0.9994, 0.2488, 0.3463], ["In", 0.2497, 0.9996, 0.3504], ["Ga", 0.0031, 0.7489, 0.3508], ["In", 0.248, 0.5039, 0.3495], ["Ga", 0.5023, 0.2474, 0.3501], ["In", 0.7449, 0.9964, 0.3504], ["Ga", 0.5018, 0.7541, 0.3495], ["In", 0.7518, 0.5026, 0.3503], ["As", 0.1151, 0.125, 0.3055], ["As", 0.385, 0.375, 0.3055], ["As", 0.1151, 0.625, 0.3055], ["As", 0.385, 0.875, 0.3055], ["As", 0.6151, 0.125, 0.3055], ["As", 0.885, 0.375, 0.3055], ["As", 0.6151, 0.625, 0.3055], ["As", 0.885, 0.875, 0.3055], ["Ga", 0.0, 0.0, 0.2618], ["In", 0.25, 0.25, 0.2618], ["Ga", 0.0, 0.5, 0.2618], ["In", 0.25, 0.75, 0.2618], ["Ga", 0.5, 0.0, 0.2618], ["In", 0.75, 0.25, 0.2618], ["Ga", 0.5, 0.5, 0.2618], ["In", 0.75, 0.75, 0.2618], ["As", 0.1151, 0.375, 0.2182], ["As", 0.385, 0.125, 0.2182], ["As", 0.1151, 0.875, 0.2182], ["As", 0.385, 0.625, 0.2182], ["As", 0.6151, 0.375, 0.2182], ["As", 0.885, 0.125, 0.2182], ["As", 0.6151, 0.875, 0.2182], ["As", 0.885, 0.625, 0.2182], ["Ga", 0.0, 0.25, 0.1746], ["In", 0.25, 0.0, 0.1746], ["Ga", 0.0, 0.75, 0.1746], ["In", 0.25, 0.5, 0.1746], ["Ga", 0.5, 0.25, 0.1746], ["In", 0.75, 0.0, 0.1746], ["Ga", 0.5, 0.75, 0.1746], ["In", 0.75, 0.5, 0.1746], ["As", 0.1151, 0.125, 0.1309], ["As", 0.385, 0.375, 0.1309], ["As", 0.1151, 0.625, 0.1309], ["As", 0.385, 0.875, 0.1309], ["As", 0.6151, 0.125, 0.1309], ["As", 0.885, 0.375, 0.1309], ["As", 0.6151, 0.625, 0.1309], ["As", 0.885, 0.875, 0.1309], ["Ga", 0.0047, 0.9947, 0.0894], ["In", 0.2576, 0.2442, 0.0842], ["Ga", 0.0045, 0.4942, 0.089], ["In", 0.2533, 0.7501, 0.0855], ["Ga", 0.496, 0.0, 0.0841], ["In", 0.7529, 0.2465, 0.0887], ["Ga", 0.4931, 0.5041, 0.0888], ["In", 0.7494, 0.7522, 0.0859], ["As", 0.1212, 0.3817, 0.0425], ["As", 0.3783, 0.113, 0.0352], ["As", 0.1133, 0.8758, 0.0437], ["As", 0.3819, 0.6169, 0.0396], ["As", 0.615, 0.3805, 0.0496], ["As", 0.8893, 0.1175, 0.0482], ["As", 0.6209, 0.8806, 0.039], ["As", 0.8837, 0.6097, 0.047], ["Ga", 0.0073, 0.2404, 0.0074], ["In", 0.1966, 0.0125, 0.9879], ["Ga", 0.9986, 0.7332, 0.0065], ["In", 0.2188, 0.5248, 0.9923], ["Ga", 0.5234, 0.249, 0.0063], ["In", 0.7609, 0.0175, 0.9956], ["Ga", 0.5244, 0.7244, 0.0017], ["In", 0.7335, 0.5058, 0.0032], ["O", 0.7808, 0.9371, 0.8507], ["O", 0.0306, 0.834, 0.5516], ["O", 0.6297, 0.4635, 0.7892], ["O", 0.1413, 0.6325, 0.6514], ["O", 0.895, 0.0955, 0.7668], ["Mg", 0.0125, 0.2307, 0.5891], ["Mg", 0.6102, 0.4133, 0.6603], ["Mg", 0.6731, 0.3236, 0.7593], ["O", 0.6447, 0.645, 0.9787], ["O", 0.862, 0.6892, 0.8261], ["Mg", 0.4454, 0.7506, 0.7768], ["O", 0.59, 0.7619, 0.808], ["Mg", 0.71, 0.7697, 0.8491], ["Mg", 0.6257, 0.8581, 0.5939], ["Ge", 0.7775, 0.9064, 0.6677], ["Mg", 0.7789, 0.0847, 0.5766], ["Mg", 0.4726, 0.0124, 0.6555], ["O", 0.6801, 0.706, 0.5775], ["Mg", 0.3086, 0.9514, 0.7316], ["Mg", 0.387, 0.6102, 0.921], ["Mg", 0.6903, 0.1891, 0.6841], ["O", 0.0892, 0.1363, 0.8867], ["Ge", 0.2629, 0.5742, 0.7925], ["Mg", 0.7445, 0.753, 0.9497], ["O", 0.0415, 0.2644, 0.5324], ["Mg", 0.9011, 0.3454, 0.6702], ["Mg", 0.1989, 0.8683, 0.5429], ["O", 0.2784, 0.9402, 0.866], ["Mg", 0.641, 0.2142, 0.5215], ["Mg", 0.0025, 0.0623, 0.6551], ["Mg", 0.7447, 0.0109, 0.9006], ["O", 0.3167, 0.2112, 0.8988], ["Mg", 0.0299, 0.9909, 0.7777], ["O", 0.4104, 0.8612, 0.4673], ["O", 0.2734, 0.4551, 0.6075], ["O", 0.2853, 0.4765, 0.9371], ["Ge", 0.0078, 0.6127, 0.6718], ["O", 0.3885, 0.3897, 0.4475], ["Mg", 0.7763, 0.5434, 0.8027], ["O", 0.5367, 0.1747, 0.6571], ["O", 0.9141, 0.9431, 0.6887], ["O", 0.5259, 0.8597, 0.6391], ["Mg", 0.3905, 0.3785, 0.579], ["O", 0.3321, 0.0169, 0.6232], ["Mg", 0.7456, 0.3658, 0.5918], ["O", 0.1289, 0.9163, 0.9404], ["Ge", 0.1971, 0.2242, 0.8685], ["Ge", 0.9381, 0.2216, 0.7411], ["O", 0.0655, 0.9, 0.6328], ["O", 0.822, 0.3078, 0.73], ["O", 0.8363, 0.4953, 0.5697], ["O", 0.7466, 0.6774, 0.8986], ["Mg", 0.4733, 0.502, 0.5173], ["Mg", 0.124, 0.9682, 0.8825], ["O", 0.3492, 0.2477, 0.7535], ["O", 0.7272, 0.7855, 0.6929], ["O", 0.3719, 0.5097, 0.768], ["Mg", 0.1649, 0.5083, 0.8956], ["Mg", 0.0907, 0.7301, 0.6006], ["Mg", 0.9349, 0.8543, 0.8356], ["Mg", 0.3268, 0.3931, 0.7297], ["O", 0.3846, 0.9033, 0.7846], ["Mg", 0.7654, 0.0577, 0.8077], ["O", 0.8738, 0.2865, 0.8925], ["Mg", 0.9125, 0.4205, 0.9283], ["O", 0.7102, 0.4397, 0.8642], ["O", 0.8776, 0.6837, 0.502], ["Ge", 0.2727, 0.1165, 0.5915], ["O", 0.4398, 0.6145, 0.5585], ["O", 0.1287, 0.5287, 0.7913], ["O", 0.0091, 0.3672, 0.6233], ["O", 0.1546, 0.3662, 0.8588], ["Mg", 0.6698, 0.7648, 0.7562], ["Mg", 0.9598, 0.9021, 0.939], ["O", 0.2398, 0.424, 0.6861], ["O", 0.0451, 0.5085, 0.4882], ["Mg", 0.6616, 0.5353, 0.911], ["O", 0.8889, 0.4141, 0.8159], ["O", 0.6728, 0.5732, 0.6508], ["O", 0.2517, 0.7847, 0.5908], ["Mg", 0.554, 0.4536, 0.8417], ["O", 0.8156, 0.9474, 0.5397], ["Mg", 0.5279, 0.9239, 0.8182], ["O", 0.7342, 0.2237, 0.8229], ["O", 0.6807, 0.9472, 0.7718], ["Mg", 0.9921, 0.5064, 0.5933], ["O", 0.7758, 0.6323, 0.7529], ["Ge", 0.512, 0.8722, 0.9234], ["O", 0.7469, 0.3135, 0.6482], ["Mg", 0.7839, 0.6182, 0.6078], ["O", 0.3096, 0.4358, 0.5284], ["O", 0.1134, 0.6643, 0.9764], ["Mg", 0.7666, 0.7723, 0.5338], ["Mg", 0.2923, 0.5547, 0.6536], ["O", 0.9844, 0.1955, 0.6919], ["Mg", 0.8255, 0.961, 0.7397], ["O", 0.8644, 0.0388, 0.9406], ["O", 0.1641, 0.1929, 0.615], ["Mg", 0.0542, 0.6741, 0.514], ["O", 0.0409, 0.036, 0.4813], ["Mg", 0.9542, 0.9156, 0.5081], ["O", 0.5293, 0.6905, 0.7312], ["Mg", 0.41, 0.3578, 0.9102], ["O", 0.6555, 0.1621, 0.9856], ["O", 0.6633, 0.1555, 0.9042], ["Mg", 0.727, 0.9881, 0.4878], ["O", 0.0048, 0.5376, 0.9051], ["Mg", 0.5864, 0.0243, 0.7344], ["Mg", 0.594, 0.2016, 0.8554], ["O", 0.864, 0.3867, 0.469], ["O", 0.9123, 0.5073, 0.6857], ["O", 0.4534, 0.7575, 0.9518], ["Mg", 0.2674, 0.5695, 0.564], ["Mg", 0.3805, 0.0591, 0.8804], ["O", 0.233, 0.2472, 0.4842], ["Mg", 0.1742, 0.3543, 0.6392], ["Mg", 0.3278, 0.7858, 0.8609], ["O", 0.2482, 0.1627, 0.8231], ["Mg", 0.544, 0.1338, 0.942], ["Mg", 0.0625, 0.8465, 0.6905], ["Mg", 0.5382, 0.5283, 0.7465], ["Mg", 0.1988, 0.1868, 0.7658], ["O", 0.5211, 0.5971, 0.4748], ["O", 0.4872, 0.285, 0.9553], ["O", 0.5554, 0.3959, 0.6034], ["Mg", 0.7496, 0.2611, 0.9427], ["O", 0.2498, 0.6709, 0.8941], ["O", 0.8862, 0.8014, 0.9756], ["O", 0.1888, 0.761, 0.497], ["O", 0.56, 0.0468, 0.4852], ["O", 0.6582, 0.8955, 0.9351], ["Mg", 0.4071, 0.2123, 0.8085], ["O", 0.5364, 0.3949, 0.7118], ["O", 0.751, 0.437, 0.9474], ["O", 0.4336, 0.6394, 0.6405], ["Mg", 0.98, 0.1691, 0.9286], ["O", 0.3818, 0.21, 0.5758], ["O", 0.498, 0.8561, 0.5538], ["Mg", 0.4153, 0.7611, 0.595], ["Mg", 0.2406, 0.9771, 0.8108], ["Mg", 0.5366, 0.2153, 0.6025], ["O", 0.4953, 0.0806, 0.8362], ["O", 0.2246, 0.8641, 0.6941], ["O", 0.0747, 0.9451, 0.8288], ["O", 0.918, 0.2896, 0.966], ["O", 0.0997, 0.5938, 0.5626], ["Mg", 0.8867, 0.252, 0.5102], ["O", 0.5291, 0.338, 0.5214], ["O", 0.2243, 0.0415, 0.5486], ["Mg", 0.9434, 0.9251, 0.5916], ["Mg", 0.1281, 0.7454, 0.9244], ["Mg", 0.5475, 0.575, 0.603], ["Mg", 0.1375, 0.1372, 0.5099], ["O", 0.3157, 0.6968, 0.8109], ["Mg", 0.4979, 0.0094, 0.5375], ["Mg", 0.1517, 0.3867, 0.5116], ["O", 0.9221, 0.8676, 0.7732], ["O", 0.778, 0.911, 0.6164], ["O", 0.8641, 0.9135, 0.4564], ["Mg", 0.0513, 0.3917, 0.8108], ["O", 0.4752, 0.3142, 0.8482], ["O", 0.4383, 0.033, 0.7112], ["O", 0.4483, 0.0049, 0.9313], ["Mg", 0.8736, 0.5178, 0.5124], ["Mg", 0.3815, 0.3076, 0.499], ["O", 0.9381, 0.656, 0.6253], ["O", 0.9913, 0.7087, 0.7111], ["O", 0.9306, 0.0914, 0.6034], ["O", 0.1785, 0.0282, 0.758], ["O", 0.4919, 0.8325, 0.8742], ["Mg", 0.7781, 0.6131, 0.6962], ["Ge", 0.807, 0.334, 0.849], ["Mg", 0.9189, 0.7076, 0.7655], ["O", 0.055, 0.2717, 0.7694], ["O", 0.763, 0.1631, 0.4825], ["Mg", 0.2347, 0.8879, 0.6381], ["Mg", 0.9097, 0.6558, 0.8819], ["O", 0.9908, 0.8039, 0.8923], ["O", 0.7086, 0.0206, 0.6915], ["O", 0.7842, 0.2467, 0.5557], ["O", 0.6138, 0.1835, 0.7397], ["Mg", 0.5132, 0.7554, 0.5042], ["O", 0.6084, 0.0998, 0.5677], ["Mg", 0.5442, 0.7231, 0.6734], ["O", 0.4994, 0.5151, 0.8952], ["O", 0.6686, 0.8146, 0.4896], ["O", 0.0925, 0.1469, 0.9753], ["Mg", 0.4687, 0.2074, 0.7119]]}, "definitions": "The barrier for holes is the channel's valence edge less the insulator's, and that for electrons is the insulator's conduction edge less the channel's. By our own rule, the glass's valence edge passes over one filled level for every 20 anions, which in oxides usually puts it 0.2 to 0.7 eV under the highest, and with nitrogen can put it further. Its conduction edge passes over up to as many empty levels that are spread over fewer than ten atoms.", "run_times": ["r²SCAN and HSE06 on the channel's crystal in our DFT code (8 atoms): 279 s on 16 vCPUs (AMD EPYC).", "melt, quench and vibrations of the glass with PET-MAD, 6 runs (128 atoms): 1,660 to 3,538 s each on 4 vCPUs (AMD EPYC, Intel Xeon).", "r²SCAN relaxation of the glass in our DFT code, 6 runs (128 atoms): 88 to 801 s each on 16 vCPUs (AMD EPYC, Intel Xeon).", "levels of the glass in our DFT code, once with HSE06 and twice with dielectric-dependent PBE0, 6 runs (128 atoms): 299 to 597 s each on 16 vCPUs (AMD EPYC, Intel Xeon).", "melt and quench of the insulator on the channel with PET-MAD, 10 runs (276 atoms): 666 to 2,208 s each on 16 vCPUs (AMD EPYC, Intel Xeon).", "r²SCAN relaxation of the stack in our DFT code, 10 runs (276 atoms): 274 to 683 s each on 16 vCPUs (AMD EPYC, Intel Xeon)."]}